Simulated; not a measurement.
{"formula": "Zr5Sn3N", "space_group": "P6_3/mcm", "property": "Bader charges", "method": {"name": "r²SCAN, with Bader's analysis of the density", "program": "our DFT code", "known_error": "In our tests on over 100 crystals, our DFT code's and VASP's mean charges of an element differed by 0.01 e in the median, and by about 0.3 e at most, in perchlorates, where our DFT code's match a calculation with all the electrons."}, "notes": ["Sites are numbered by element in the order of the structure's list, and are given only where an element's atoms differ by 0.05 e or more.", "A Bader charge is not an oxidation state: in a salt it's usually smaller, and in an alloy it also counts how the atoms share the space.", "Our own script averages the atoms' charges, and gives any maximum of the density on a bond between two like atoms of a non-metal or metalloid to those atoms.", "Electrons between the atoms, as in an electride, count as an atom's unless the density has a maximum there.", "The values leave out spin–orbit coupling."], "values": {"mean_charges_e": {"Zr": 1.32, "Sn": -1.58, "N": -1.84}, "charges_of_unlike_sites_e": {"Zr1": 1.05, "Zr2": 1.5}, "mean_basin_volumes_Å3": {"Zr": 15.8, "Sn": 28.9, "N": 12.9}}, "structure": {"cell": {"a": 8.451, "c": 5.781}, "sites": [["Zr", "4d", "1/3", "2/3", 0], ["Zr", "6g", 0.2205, 0, 0.25], ["Sn", "6g", 0.5946, 0, 0.25], ["N", "2b", 0, 0, 0]], "relaxed_in": "r²SCAN", "starting_structure": "a calculated one from the Materials Project"}, "ground_state": {"method": "r²SCAN", "program": "our DFT code", "energy_above_hull_meV_per_atom": 0, "magnetic_order": "none"}, "run_times": {"this_property": ["Our DFT code, r²SCAN single point with Bader charges (18 atoms, 324 k-points): 12 s on 16 vCPUs (AMD EPYC)."]}}